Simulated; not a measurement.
{"material": "an amorphous solid of 47.7% Li₂O, 52.3% B₂O₃ by moles", "nominal_atomic_percent": {"B": 25.85, "Li": 23.58, "O": 50.57}, "how_its_cells_were_made": "The learned potential PET-MAD-S 1.6 cooled 6 melts of about 101 atoms (starting temperature 1800 to 2400 K) at 49 to 65 K/ps, with its pressure corrected to DFT's, to 45% of their starting temperature, and then to 300 K in a few ps. VASP, in r²SCAN+rVV10 without spin, then relaxed each glass's atoms and volume at 0 K. Springs kept the hot anions from pairing. So fast a quench leaves more disorder than a real glass has, and the composition may really crystallise or unmix.", "cell": "Number 1 of 6. One cell's values scatter about the glass's.", "atoms_in_the_cell": {"B": 26, "Li": 24, "O": 51}, "structure": {"method": "A learned potential's quench, last relaxed in r²SCAN+rVV10 by our DFT code.", "cubic_cell_side_angstrom": 9.809, "positions_angstrom": {"B": [[0.46, 6.71, 2.67], [4.18, 5.8, 4.02], [2.75, 0.61, 2.38], [0.6, 3.56, 6.6], [8.63, 5.1, 5.53], [4.89, 8.33, 0.54], [6.68, 0.53, 6.56], [3.41, 5.12, 1.6], [4.21, 1.81, 4.11], [9.63, 1.98, 2.41], [6.13, 2.96, 6.9], [5.79, 5.04, 7.98], [7.48, 8.72, 0.07], [1.52, 8.08, 6.88], [5.24, 8.08, 4.21], [5.56, 8.93, 8.07], [2.1, 2.9, 8.32], [1.81, 5.37, 4.16], [6.49, 8.69, 2.35], [6.31, 0.5, 4.24], [8.46, 1.33, 0.28], [9.54, 8.52, 8.39], [9.53, 4.4, 3.28], [0.79, 0.09, 3.74], [5.45, 3.54, 1.26], [1.38, 4.66, 0.13]], "Li": [[3.44, 0.6, 6.6], [0.84, 9.43, 0.87], [0.97, 0.81, 7.23], [3.72, 6.42, 6.23], [8.72, 9.07, 2.59], [2.45, 8.24, 4.63], [3.46, 2.28, 0.52], [6.5, 1.88, 9.13], [6.36, 5.79, 2.82], [2.75, 0.01, 9.04], [3.78, 7.24, 8.31], [9.16, 6.62, 0.6], [8.38, 2.36, 5.35], [8.57, 4.15, 8.49], [5.52, 1.1, 2.04], [2.52, 7.36, 1.59], [3.62, 3.73, 6.16], [7.39, 6.75, 7.7], [8.8, 8.0, 5.47], [8.01, 3.88, 1.01], [6.26, 5.46, 5.75], [6.42, 3.63, 3.95], [1.64, 2.49, 4.67], [0.85, 5.87, 7.68]], "O": [[9.71, 9.06, 4.19], [6.21, 7.64, 3.33], [7.29, 0.66, 5.35], [5.99, 8.38, 9.34], [1.38, 6.63, 3.77], [5.21, 9.01, 1.67], [6.11, 1.59, 7.24], [3.0, 5.22, 4.83], [2.56, 1.69, 8.1], [7.49, 8.21, 1.4], [0.27, 5.18, 9.42], [5.22, 3.73, 7.63], [6.96, 0.09, 3.02], [4.21, 7.25, 4.58], [3.66, 1.54, 2.85], [8.55, 4.33, 4.35], [5.25, 9.36, 4.66], [0.08, 7.87, 7.2], [1.89, 3.4, 9.6], [0.49, 1.48, 3.49], [9.27, 1.05, 1.44], [3.77, 7.71, 0.27], [8.36, 2.52, 9.51], [6.62, 9.11, 7.18], [9.38, 5.66, 2.53], [6.95, 5.1, 8.63], [9.3, 3.29, 2.32], [8.4, 7.96, 9.02], [6.98, 3.49, 6.05], [3.48, 2.11, 5.18], [2.49, 0.52, 1.09], [2.1, 9.6, 3.35], [5.45, 2.3, 0.71], [5.17, 6.1, 7.4], [1.8, 3.84, 7.28], [2.15, 5.38, 1.06], [7.6, 0.33, 9.7], [1.08, 4.26, 3.86], [0.49, 9.5, 8.86], [2.27, 7.01, 7.2], [7.97, 6.23, 5.76], [3.76, 5.97, 2.61], [5.62, 1.81, 4.04], [9.6, 4.7, 6.5], [0.53, 7.7, 1.77], [4.3, 9.2, 7.86], [6.44, 4.16, 1.91], [4.14, 4.12, 1.09], [1.9, 9.2, 6.27], [5.31, 5.09, 4.28], [0.27, 2.34, 6.19]]}}, "density": {"method": "The volume that VASP's r²SCAN+rVV10 gave after the learned potential's quench.", "known_error": "It was 4% from the measured density (root mean square) in 45 oxide glasses and dense films.", "g_per_cm3": 2.22}, "thermal_conductivity": {"method": "Calculated by the harmonic theory of Allen and Feldman, in r²SCAN+rVV10 without spin, by our plane-wave PAW DFT code. That relaxed the cell's atoms again at its volume, to 0.003 eV/Å, and found its force constants by perturbation theory, at 500 eV and Γ. They were interpolated to 4×4×4 wavevectors, with the long-ranged forces of the Born charges. A mode's diffusivity sums its couplings to the others by the heat flux, and we gave that sum's delta function a Gaussian's standard deviation of 1.6 meV, which is four spacings of the lower half of the modes. The modes have Bose–Einstein statistics, and the structure is frozen at every temperature. Anharmonicity, the long free paths of sound waves, any electrons' heat and a film's interfaces are left out.", "known_error": "It usually reads low, and it failed its check on films. For about 55 bulk oxide glasses at room temperature, it gave a median 0.8 of the measured value, and 0.65 to 1.1 for eight in ten. About a quarter of those were measured as diffusivities, which we multiplied by our own heat capacities. For 19 oxide and nitride films the median was 0.8 too, but that range was 0.5 to 1.6, and it predicted the changes between one laboratory's films no better than assuming none. In–Zn and In–Ga–Zn oxides read 0.45 to 0.75, and no oxide of Hf or Zr could be checked. Other temperatures are nearly unchecked, and the cold values can be much lower still, as Si₃N₄'s was at 100 K.", "at_300_k_w_per_m_k": 0.886, "along_x_y_and_z_at_300_k_w_per_m_k": [0.863, 0.884, 0.911], "by_temperature_w_per_m_k": {"100 K": 0.403, "150 K": 0.578, "200 K": 0.709, "250 K": 0.809, "300 K": 0.886, "400 K": 0.994, "500 K": 1.06, "600 K": 1.11}}, "dielectric_response": {"method": "Perturbation theory in r²SCAN+rVV10 by our DFT code, on a shifted 2×2×2 mesh, with the ions' part from the harmonic modes at Γ. One soft mode can dominate that part in a cell.", "known_error": "These weren't themselves checked against measurements. In 356 oxide cells both constants were a median 2% above those of a method in VASP, whose static constant erred by about 25% against measured oxides. That one was 1.6 to 1.8 times too high for five of nine films with much La or Zr, and only 0.4 to 0.6 of the four highest measured constants, those of Nb₂O₅, SrTa₂O₆, LaLuO₃ and a bismuth borate.", "electronic_dielectric_constant": 2.48, "static_dielectric_constant": 6.84, "mean_born_charges_e": {"B": 2.13, "Li": 1.06, "O": -1.58}}, "run_times": ["r²SCAN+rVV10 relaxation, perturbation theory with a field and Allen–Feldman sums in our DFT code (101 atoms): 304 s on 16 vCPUs (AMD EPYC)."]}